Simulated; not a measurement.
{"formula": "Ag2BeSnSe4", "space_group": "I-4", "property": "point defect", "of": {"defect": "F on Se's site"}, "method": {"name": "HSE06 supercell at one k-point, with the atoms held where r²SCAN+rVV10 left them after a search in PBEsol, and corrected for its size", "program": "VASP 6.6.1, with our DFT code for the band gap and the permittivities, our DFT code for the step to the valence-band top, and pydefect 0.10.1 for the correction", "known_error": "Twenty donors' levels were 0.13 eV from measured ones on average, but the eight deeper than 0.1 eV were 0.3 off and the worst 1.2. Any check of this hybrid's levels against measurement, here or in the notes, used r²SCAN's step from the supercell's highest filled level to the valence-band top. None was repeated with the hybrid's own step, which is used here. That step is calculated in our DFT code, and is taken to be the same in VASP."}, "notes": ["Charges from +1 to −1 were calculated, in a supercell of 48 atoms whose images lie 10.9 Å apart. There, at one mean-value k-point, away from Γ, VASP relaxed eight defect structures with PBEsol, and then, with r²SCAN+rVV10, the best at each charge that the defect held. A relaxation stops, often at its first step in the second functional, once it is predicted to gain under 4 meV more in the first or 8 meV in the second, and that gain is counted. One that runs out of steps may have up to 50 meV left. The size correction (after Kumagai and Oba) uses a static permittivity of 10.9 to 11.1 by axis.", "Only the nearest neighbours are listed, so longer bonds may be left out.", "The remaining notes are on the crystal's structure and ground state.", "r²SCAN+rVV10 puts Cu's and Ag's filled d levels too high, so such a compound's gap is typically 0.6 to 1.1 eV too narrow, and can close."], "caution": "Some of these results are doubtful; see the notes after them.", "structure": {"cell": {"a": 5.965, "c": 10.844}, "sites": [["Ag", "2a", 0, 0, 0], ["Ag", "2c", 0, 0.5, 0.25], ["Be", "2b", 0, 0, 0.5], ["Sn", "2d", 0, 0.5, 0.75], ["Se", "8g", 0.2159, 0.227, 0.6127]], "relaxed_in": "r²SCAN+rVV10", "starting_structure": "a calculated one from the Alexandria database"}, "values": {"host_band_gap_eV": 1.43, "stable_charges": [1, 0, -1], "transition_levels": [{"charges": "+1/0", "above_valence_band_eV": 0.6, "below_conduction_band_eV": 0.83}, {"charges": "0/-1", "above_valence_band_eV": 0.7, "below_conduction_band_eV": 0.73}]}, "ground_state": {"method": "r²SCAN+rVV10", "program": "our DFT code", "energy_above_hull_meV_per_atom": 15, "magnetic_order": "none"}, "notes_on_the_results": {"notes": ["VASP then ran HSE06 on four of the defect's structures and on the perfect cell, with the atoms held. Those are the states that were stable in r²SCAN or might become so, and the hybrid hasn't tested any other charge. The valence-band top is the perfect cell's highest level, moved by HSE06's own step from its k-point to the true top, and the gap of 1.4 eV is HSE06's by our DFT code. These values leave out spin–orbit coupling, which narrows the ground state's gap by 0.04 eV. The step from the perfect cell's highest filled level to the valence-band top is 0.19 eV, by two HSE06 runs in our DFT code on r²SCAN+rVV10's structures: the perfect supercell at its one k-point, and the crystal's own cell on a k-mesh. Having only one k-point shifts that level, usually downwards through the exact exchange, and counting the step from it cancels that error.", "As the Fermi level rises through the gap, the defect's charge goes from +1 to 0, then −1. (+1/0) lies 0.60 eV above the valence-band top and 0.83 eV below the conduction-band bottom. (0/−1) lies 0.70 eV above the valence-band top and 0.73 eV below the conduction-band bottom.", "Counting from the valence-band top, the study from r²SCAN+rVV10's energies, in the same gap, has (+1/0) at 0.51 eV; (0/−1) at 0.56 eV.", "At a charge of +1, it has 1 Be at 1.53 Å and 1 Sn at 2.33 Å, where Se had 1 Be at 2.23 Å, 1 Sn at 2.56 Å and 2 Ag at 2.64 Å (of which 2 Ag are now 3.78 to 3.81 Å away), and lies 0.8 Å off the site. At a charge of 0, with one unpaired electron and 51% of the atoms' spin on one Sn and one Se, it has 1 Be at 1.47 Å and 1 Sn at 2.65 Å, where Se had 1 Be at 2.23 Å, 1 Sn at 2.56 Å and 2 Ag at 2.64 Å (of which 2 Ag are now 3.31 to 3.33 Å away), and lies 0.7 Å off the site. At a charge of −1, it has 1 Be at 1.46 Å and 1 Ag at 2.68 Å, where Se had 1 Be at 2.23 Å, 1 Sn at 2.56 Å and 2 Ag at 2.64 Å (of which 1 Ag is now 3.15 Å away and 1 Sn is now 2.94 Å away), and lies 1.0 Å off the site.", "The charge 0 is stable by only 0.05 eV, which is within this method's error, so it may not be stable at all."]}, "run_times": {"this_property": ["Our DFT code, r²SCAN single point, 2 runs (8 atoms): 10 s (4×4×4 k-mesh) and 19 s (200 k-points) on 4 vCPUs (AMD EPYC).", "Our DFT code, r²SCAN single point with band energies, 3 runs (8 atoms): from 12 s (5×5×5 k-mesh, bands at 4 k-points) to 32 s (128 k-points, bands at 97 k-points) on 4 vCPUs (AMD EPYC), summing to 59 s.", "Our DFT code, HSE06 single point with band energies (8 atoms, 75 k-points, bands at 2 k-points): 68 s on 16 vCPUs (AMD EPYC).", "Our DFT code, r²SCAN DFPT Γ-point phonons, permittivity and Born charges with their ground state (8 atoms, 128 k-points, 9×9×9 k-mesh for the density and further k-points of its own for the field's response): 1.9 min on 16 vCPUs (AMD EPYC).", "pydefect, finite-size charge corrections, 12 runs: 2 to 3 s each on 4 vCPUs, summing to 27 s.", "Our DFT code, HSE06 single point of the perfect supercell for the step to the valence-band top (48 atoms, 1 k-point): 27 s on 16 vCPUs (Intel Xeon).", "Our DFT code, HSE06 single point with band edges for the step to the valence-band top (8 atoms, 125 k-points): 14 s on 16 vCPUs (Intel Xeon).", "Its runs, timed or not, include those on the perfect crystal, and the semilocal search for the defect's structures."]}}